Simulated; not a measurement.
{"formula": "Mg2AlCr3S8", "space_group": "R-3m", "property": "relaxed structure and formation energy", "method": {"name": "r²SCAN", "program": "dft", "known_error": "On compounds other than oxides and halides in our tests, it missed measured formation enthalpies by 0.06 eV per atom and volumes by 1.6% on average. Its competing phases and elements may have used any of our builds. Put on one zero, their energies agreed within 0.13 meV per atom in nine of ten, but about one magnetic run in fifty ended in another state."}, "notes": ["A learned potential took the relaxation's first steps, and DFT finished it. No distortion of lower symmetry was looked for, except any that an order of spins or orbitals brings, so the crystal may be unstable against one.", "The hull is built from a list of measured and predicted phases of these elements, in the same method. Most of those were relaxed by a learned potential and then loosely by DFT, which in a few left the potential's cell as it was.", "In our tests the cohesive energies of 22 transition metals missed by 0.4 eV per atom on average, and a compound carries its elements' errors in proportion.", "A label such as S1 counts that element's sites, in the structure's order.", "Our list of phases has no other structure of this formula, so none was compared.", "The relaxed crystal is itself among the listed phases, one from the Materials Project.", "Its gap is called direct or indirect in the zone of the magnetic cell, which is twice as large as the crystal's primitive cell and folds its bands.", "r²SCAN can choose the wrong magnetic order, or give one to a crystal that really has none."], "caution": "Some of these results are doubtful; see the notes after them.", "values": {"formation_energy_eV_per_atom": -1.285, "energy_above_hull_meV_per_atom": 1, "cohesive_energy_eV_per_atom": 4.22, "band_gap_eV": 2.14, "gap_is_direct": false, "least_direct_gap_eV": 2.25, "density_g_per_cm3": 3.07, "volume_Å3_per_atom": 18.83, "magnetic_order": "antiferromagnetic", "kind_of_order_is_decided_in_this_method": true, "net_moment_μB_per_formula_unit": 0.0, "dimensions_of_bonding": 3, "is_polar": false, "nearest_neighbours_Å": {"Al–S": 2.42, "Mg–S": 2.42, "Cr–S": 2.43}, "neighbours": {"Mg": "4 S (3 at 2.42 and 1 at 2.43 Å) [MgS₄ tetrahedron]", "Al": "6 S at 2.42 Å [AlS₆ octahedron, angles 84 to 96°]", "Cr": "6 S at 2.43 Å [CrS₆ octahedron, angles 84 to 96°]", "S1": "3 Cr at 2.43 Å and 1 Mg at 2.43 Å", "S2": "1 Al at 2.42 Å, 1 Mg at 2.42 Å and 2 Cr at 2.43 Å"}, "shortest_distances_of_other_pairs_Å": {"Al–Cr": 3.59, "Cr–Cr": 3.6}, "lowest_mixture_of_other_formulas": [{"formula": "MgCr2S4", "space_group": "Fd-3m", "share_of_atoms": 0.75, "formation_energy_eV_per_atom": -1.248, "structure_is_from": "the Materials Project"}, {"formula": "MgAl2S4", "space_group": "Pnma", "share_of_atoms": 0.25, "formation_energy_eV_per_atom": -1.401, "structure_is_from": "the Materials Project"}], "energy_above_that_mixture_meV_per_atom": 1}, "structure": {"cell": {"a": 7.209, "c": 17.569}, "sites": [["Mg", "6c", 0, 0, 0.3759], ["Al", "3a", 0, 0, 0], ["Cr", "9d", 0.5, 0, 0.5], ["S", "6c", 0, 0, 0.2377], ["S", "18h", 0.1499, 0.8501, 0.0872]], "relaxed_in": "r²SCAN", "before_relaxation": {"source": "a calculated one from the Materials Project", "space_group": "R-3m", "cell": {"a": 7.236, "c": 17.683}, "sites": [["Mg", "6c", 0, 0, 0.3752], ["Al", "3a", 0, 0, 0], ["Cr", "9d", 0.5, 0, 0.5], ["S", "6c", 0, 0, 0.2367], ["S", "18h", 0.1493, 0.8507, 0.0877]]}}, "notes_on_the_results": {"notes": ["Through its 4 S, Mg shares corners with 3 Al and 9 Cr. Through its 6 S, Al shares edges with 6 Cr, and corners with 6 Mg. Through its 6 S, Cr shares edges with 2 Al and 4 Cr, and corners with 6 Mg.", "The formation energy is relative to hcp Mg, fcc Al, antiferromagnetic bcc Cr and orthorhombic S₈.", "Without a U, the gap in r²SCAN of a compound with moments on an open d shell can be several times too narrow."]}, "run_times": {"relaxation_and_ground_state": ["The learned potential PET-OMat, first guess at the structure, which DFT may not use (14 atoms): 10 s on 4 vCPUs (AMD EPYC).", "r²SCAN single point, 9 runs: from 8 s (14 atoms, 50 k-points, light settings) to 33 s (28 atoms, 98 k-points, spin-polarised) on 4 vCPUs, summing to 2.3 min.", "r²SCAN single point, 4 runs (28 atoms, spin-polarised, light settings): from 9 s (25 k-points) to 14 s (32 k-points) on 16 vCPUs (AMD EPYC), summing to 49 s.", "r²SCAN relaxation (14 atoms, 50 k-points, spin-polarised, 6 steps): 29 s on 4 vCPUs (Intel Xeon Platinum 8259CL).", "r²SCAN single point with band energies, 3 runs (28 atoms, 98 k-points, spin-polarised): from 50 s (bands at 15 k-points) to 98 s (bands at 55 k-points) on 4 vCPUs (Intel Xeon), summing to 3.9 min.", "Together these used 41 vCPU-minutes."]}}